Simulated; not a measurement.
{"formula": "Y2PdPtSb2", "space_group": "Pm", "property": "Mössbauer parameters", "of": {"nucleus": "121Sb"}, "method": {"name": "r²SCAN", "program": "dft", "known_error": "In our tests its isomer shifts missed 16 measured ones by 0.5 mm/s on average, and its quadrupole couplings missed 83 measured ones of various elements, three of them Sb's, by 10% in the median."}, "notes": ["The parameters are for atoms at rest. Velocities are for the γ ray of 37.13 keV. The coupling is eQVzz, for the ground level's tabulated quadrupole moment Q of −543 mb (Stone, IAEA, INDC(NDS)-0833, 2021). A site's number counts its element's sites in the structure's order.", "The isomer shift is against InSb, from the density at the nucleus by a straight line that is fitted to the measured shifts of 16 sites. In our tests that line put InSb itself at +0.47 mm/s, and not at zero. How well it ranks similar crystals hasn't been tested.", "Spin–orbit coupling is left out, which can move the gradients at and beside Pt and Sb. In our tests it moved some heavy elements' by next to nothing, and Bi's in Bi₂Se₃ by over half.", "Where the asymmetry is near 1, the signs and Vzz's axis say little.", "The remaining notes are on the crystal's structure and ground state.", "The ground state's band edges weren't searched for again with spin–orbit coupling, so its gap with that may be too wide. The ground state's two gaps alone don't show whether spin–orbit coupling has inverted the bands.", "With spin–orbit coupling a gap in r²SCAN is usually too narrow, unless the bands are inverted, so it needn't be nearer the real one than the gap without."], "caution": "Some of these results are doubtful; see the notes after them.", "structure": {"cell": {"a": 8.059, "b": 4.652, "c": 15.432, "beta": 100.02}, "sites": [["Y", "1a", 0, 0, 0], ["Y", "1a", 0.2505, 0, 0.7483], ["Y", "1a", 0.5, 0, 0.499], ["Y", "1a", 0.7491, 0, 0.2489], ["Y", "1b", -0.0005, 0.5, 0.4993], ["Y", "1b", 0.2502, 0.5, 0.2486], ["Y", "1b", 0.5004, 0.5, 0.9998], ["Y", "1b", 0.7491, 0.5, 0.7488], ["Pd", "1a", 0.0623, 0, 0.1879], ["Pd", "1a", 0.5629, 0, 0.6865], ["Pd", "1a", 0.8131, 0, 0.4364], ["Pd", "1b", 0.563, 0.5, 0.1872], ["Pt", "1a", 0.3109, 0, 0.9352], ["Pt", "1b", 0.062, 0.5, 0.6875], ["Pt", "1b", 0.3109, 0.5, 0.4361], ["Pt", "1b", 0.813, 0.5, 0.9354], ["Sb", "1a", 0.1247, 0, 0.3741], ["Sb", "1a", 0.3748, 0, 0.1241], ["Sb", "1a", 0.6248, 0, 0.8744], ["Sb", "1a", 0.8748, 0, 0.6241], ["Sb", "1b", 0.1251, 0.5, 0.8742], ["Sb", "1b", 0.3746, 0.5, 0.6236], ["Sb", "1b", 0.6247, 0.5, 0.3742], ["Sb", "1b", 0.8749, 0.5, 0.1245]], "relaxed_in": "r²SCAN", "starting_structure": "a calculated one from the Open Quantum Materials Database"}, "values": {"sites": {"Sb1": {"isomer_shift_mm_per_s": 1.66, "quadrupole_coupling_mm_per_s": 2.3, "Vzz_1e21_V_per_m2": 5.24, "asymmetry": 0.99}, "Sb2": {"isomer_shift_mm_per_s": 1.68, "quadrupole_coupling_mm_per_s": -2.23, "Vzz_1e21_V_per_m2": 5.09, "asymmetry": 0.01, "Vzz_axis": "towards a neighbouring Pt"}, "Sb3": {"isomer_shift_mm_per_s": 1.56, "quadrupole_coupling_mm_per_s": 2.28, "Vzz_1e21_V_per_m2": -5.2, "asymmetry": 0.0, "Vzz_axis": "towards a neighbouring Pd"}, "Sb4": {"isomer_shift_mm_per_s": 1.64, "quadrupole_coupling_mm_per_s": 2.31, "Vzz_1e21_V_per_m2": -5.27, "asymmetry": 0.91, "Vzz_axis": "at 34° to its shortest bond (to Pd)"}, "Sb5": {"isomer_shift_mm_per_s": 1.52, "quadrupole_coupling_mm_per_s": 0.1, "Vzz_1e21_V_per_m2": -0.24, "asymmetry": 0.81, "Vzz_axis": "at 23° to its shortest bond (to Pt)"}, "Sb6": {"isomer_shift_mm_per_s": 1.63, "quadrupole_coupling_mm_per_s": 2.37, "Vzz_1e21_V_per_m2": -5.4, "asymmetry": 0.92, "Vzz_axis": "along b"}, "Sb7": {"isomer_shift_mm_per_s": 1.7, "quadrupole_coupling_mm_per_s": -2.24, "Vzz_1e21_V_per_m2": 5.12, "asymmetry": 0.11, "Vzz_axis": "towards a neighbouring Pt"}, "Sb8": {"isomer_shift_mm_per_s": 1.69, "quadrupole_coupling_mm_per_s": -2.27, "Vzz_1e21_V_per_m2": 5.18, "asymmetry": 0.02, "Vzz_axis": "towards a neighbouring Pt"}}, "mean_isomer_shift_mm_per_s": 1.63}, "ground_state": {"method": "r²SCAN", "program": "dft", "energy_above_hull_meV_per_atom": 1, "magnetic_order": "none"}, "notes_on_the_results": {"notes": ["At Sb1 the asymmetry is so near 1 that the quadrupole coupling and Vzz have no sign.", "By Löwdin's projections, Sb1's valence shell holds 1.54 s and 3.77 p electrons, of which the p orbital along the axis of Vzz holds 1.28 electrons, and the two across it 1.24 each on average; Sb4's valence shell holds 1.54 s and 3.78 p electrons, of which the p orbital along the axis of Vzz holds 1.29 electrons, and the two across it 1.25 each on average; Sb6's valence shell holds 1.54 s and 3.79 p electrons, of which the p orbital along the axis of Vzz holds 1.29 electrons, and the two across it 1.25 each on average. These counts move charge from anions to cations, so they compare only between sites with like neighbours, and to about 0.03 electron. In our tests an imbalance of under 0.2 electron followed the gradient poorly. In a few test crystals an s electron was worth about −19 mm/s of shift, and a p electron +1.", "The remaining notes are on the crystal's structure and ground state.", "Without spin–orbit coupling, a narrow gap in r²SCAN of a compound of Sb, Te, Hg or Tl can be too wide as well as too narrow."]}, "run_times": {"this_property": ["r²SCAN single point with electric field gradients (24 atoms, 64 k-points): 41 s on 16 vCPUs (Intel Xeon).", "r²SCAN single point (24 atoms, 64 k-points): 51 s on 16 vCPUs (Intel Xeon).", "Together these used 25 vCPU-minutes."]}}